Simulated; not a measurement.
{"formula": "MnNi4", "space_group": "I4/m", "property": "surface energy and work function", "of": {"face": "(1 1 0)", "termination": "half a plane of Mn, with Ni at 0.82 Å beneath it as cut"}, "method": {"name": "r²SCAN on a slab", "program": "dft", "known_error": "In our r²SCAN tests on four faces of Fe and Ni, work functions were 0.25 to 1.0 eV too low, and Fe's mean surface energy matched measurement; other magnets' are untested."}, "notes": ["The slab was started in the crystal's magnetic order, and no other was tried at the face.", "The surface stress is rough: in our test on one face of a metal, it went from 0.8 to 1.9 N/m with the mesh and the thickness.", "The moments are sizes, for each element's outermost atoms, however deep those lie. Each is within a sphere whose radius is about 0.4 of its atom's shortest bond, so a change in that bond at the face changes the value by that alone.", "The cut leaves half of one plane on each side, and a face that ends in a whole plane can have very different values.", "The cut breaks 42.7 Mn–Ni (2.50 to 2.52 Å) and 28.5 Ni–Ni (2.53 to 2.54 Å) bonds per nm², for the two new faces together.", "The slab is bare and stoichiometric. A learned potential (PET-OMat) chose its cut and starting positions, from which r²SCAN relaxed it. A reconstruction may have been missed, and no other thickness was tried.", "The remaining notes are on the crystal's structure and ground state.", "r²SCAN can give a metal moments that are too large, or that the real one lacks, and can choose the wrong order."], "structure": {"cell": {"a": 5.593, "c": 3.552}, "sites": [["Mn", "2a", 0, 0, 0], ["Ni", "8h", 0.195, 0.4027, 0]], "relaxed_in": "r²SCAN", "starting_structure": "a calculated one from the Alexandria database", "slab": {"atoms": 30, "thickness_A": 11.9, "surface_cell": {"a": 3.55, "b": 7.91, "gamma": 90.0}}}, "values": {"surface_energy_J_per_m2": 2.44, "work_function_eV": 3.97, "tensile_surface_stress_averaged_over_directions_N_per_m": 2.1, "outer_atoms_move_out_from_slab_middle_A": {"Mn": -0.02}, "moment_within_spheres_of_topmost_atoms_μB": {"Mn": 4.02, "Ni": 0.8}, "their_moment_within_spheres_in_the_crystal_μB": {"Mn": 3.56, "Ni": 0.78}}, "ground_state": {"method": "r²SCAN", "program": "dft", "energy_above_hull_meV_per_atom": 54, "magnetic_order": "ferromagnetic"}, "notes_on_the_results": {"notes": ["Another cut of this face gives 2.38 J/m², as the mean of its two sides.", "Another cut of this face gives 2.45 J/m², as the mean of its two sides."]}, "run_times": {"this_property": ["The learned potential PET-OMat, first guess at the structure, which DFT may not use (5 atoms): 10 s on 4 vCPUs (AMD EPYC).", "The learned potential PET-OMat, screening and relaxations of candidate slabs, 3 runs (at most 96 atoms): from 19 s (1 face) to 67 s (15 faces) on 16 vCPUs, summing to 1.9 min.", "r²SCAN relaxation in a fixed cell, 2 runs (spin-polarised, cell with vacuum, 4 steps): 54 s (25 atoms, 54 k-points) and 56 s (15 atoms, 121 k-points) on 16 vCPUs (AMD EPYC).", "r²SCAN single point (25 atoms, 117 k-points, spin-polarised, cell with vacuum): 84 s on 16 vCPUs (AMD EPYC).", "r²SCAN single point, 4 runs (spin-polarised): from 3.6 min (5 atoms, 4,352 k-points) to 7.0 min (15 atoms, 256 k-points, cell with vacuum) on 4 vCPUs (Intel Xeon), summing to 19 min.", "r²SCAN relaxation in a fixed cell, 4 runs (spin-polarised, cell with vacuum): from 82 s (30 atoms, 55 k-points, 4 steps) to 6.9 min (30 atoms, 54 k-points, 5 steps) on 16 vCPUs, summing to 14 min.", "r²SCAN single point, 6 runs (spin-polarised): from 56 s (30 atoms, 112 k-points, cell with vacuum) to 5.4 min (30 atoms, 117 k-points, cell with vacuum) on 16 vCPUs, summing to 16 min.", "r²SCAN single point (20 atoms, 169 k-points, spin-polarised, cell with vacuum): 9 s on one H100 GPU.", "Together these used 11 vCPU-hours and 9 s of an H100.", "These runs were for 6 cuts of its faces together."]}}